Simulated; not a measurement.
{"material": "P4₂/mnm Ti₂N(111) on Fddd TiSi₂(111)", "family": "joints between two conductors", "design": {"substrate": "TiSi2", "film": "Ti2N", "fit": 1}, "method": "One abrupt interface between two stoichiometric slabs in vacuum, at 0 K, with the film strained to the substrate. Indices are on the axes of each space group's standard setting. Each crystal was relaxed beforehand in r²SCAN+rVV10 in VASP. The learned potential PET-MAD ranked its faces and endings, and with D3 chose the arrangement, and but for magnetic metals and some other magnets set the film's thinning and inner displacements and each slab's far face, which DFT holds as they are. r²SCAN+rVV10 in our DFT code (PAW, 480 eV, dipole correction) relaxed up to 6 Å on each side of the interface, and the same atoms of each slab alone, for up to three pairs of endings. The values are those of the pair with the highest work of separation less the cost of its two cuts, which is the potential's less what the bare slabs gain in DFT.", "check_against_measurements": {"summary": "The works were compared with published values for 30 pairs. The 6 pairs of solid elements, whose values rest on estimated surface energies, were 0.27 J/m² off (root mean square), but the 24 of a metal on a carbide, nitride or boride, mostly measured as liquid drops and then raised by 28% (the median by which the solid metals' calculated surface energies exceed their liquids' measured surface tensions), were 1.3 J/m² too high on average, and their differences hardly beat predicting none (1.15 against 1.26 J/m²). The work functions of 41 faces, nearly all of elements, were 0.31 eV off, and 0.11 eV too low on average. Works between other compounds, and the distance, are unchecked. About a fifth of the library was added after this comparison: most of its magnets, ordered alloys and semimetals, every crystal of over 24 atoms, and those with Pr, Nd or a noble gas.", "properties": {"work of separation": {"bar": "missed, with an error in a change of 1.18 J/m², against a bar of 0.45 and 1.44 for predicting no change", "least_change_taken_as_resolved": "1.45 J/m²"}, "contact potential": {"bar": "missed, with an error in a change of 0.41 eV, against a bar of 0.30 and 0.82 for predicting no change", "least_change_taken_as_resolved": "0.45 eV"}}}, "warnings": ["Nothing tests how far the two crystals would react in time, or whether this interface could be grown. Other faces, endings or oxygen contents can give very different values."], "caution": "Some of these results are doubtful; see the notes after them.", "substrate": {"formula": "TiSi2", "space_group": "Fddd", "lattice_lengths_A": [4.777, 8.226, 8.508], "face": "(111)", "cells_in_the_ending": 1, "outer_planes_before_relaxing": "Si, Si at 0.9 Å, Ti at 1.3 Å, Ti at 2.2 Å (the cut goes through a plane of Si₂, and leaves it partly filled, with Si)", "on_the_relaxed_bare_face": "each element's outermost atom lies at a depth of 0.0 Å for Si and 1.0 Å for Ti", "bare_work_function_eV": 4.57}, "film": {"formula": "Ti2N", "space_group": "P4_2/mnm", "lattice_lengths_A": [4.933, 4.933, 3.024], "face": "(111)", "cells_in_the_ending": 1, "outer_planes_before_relaxing": "Ti₃N, Ti at 0.4 Å, N at 1.4 Å, Ti₃N at 2.4 Å", "on_the_relaxed_bare_face": "each element's outermost atom lies at a depth of 0.0 Å for N and 0.1 Å for Ti", "note": "The lattice lengths are the unstrained crystal's, and the bare levels the strained film's.", "bare_work_function_eV": 4.3}, "fit": "2 cells of Ti₂N(111) on 3 of TiSi₂(111), with [10-1] along [01-1], in 67.5 Å² and 144 atoms; the film is strained by +2.5% and +2.2% in the plane and −1.1% along its normal", "values": {"work_of_separation_J_per_m2": 3.33, "shortest_distance_across_A": 1.87, "contact_potential_eV": -0.27}, "standard_errors": {}, "definitions": {"work_of_separation_J_per_m2": "The energy to part the interface into two relaxed slabs, with the film still strained.", "shortest_distance_across_A": "The shortest distance between an atom of the substrate and one of the film.", "contact_potential_eV": "The film's work function less the substrate's, on the bare faces that join."}, "search": ["the learned potential PET-MAD, with D3's dispersion, relaxed 32 placings of 2 pairs of endings, and has a work of separation of 3.88 J/m² for this one", "TiSi₂ ends, before relaxing and in one cell of its face, in Si, Si at 0.9 Å, Ti at 1.3 Å, Ti at 2.2 Å (the cut goes through a plane of Si₂, and leaves it partly filled, with Si)", "Ti₂N ends, before relaxing and in one cell of its face, in Ti₃N, Ti at 0.4 Å, N at 1.4 Å, Ti₃N at 2.4 Å"], "other_endings": ["in the same DFT with Ti₂N ending in N, Ti₃N at 1.1 Å, Ti at 1.4 Å, N at 2.3 Å, which ranks 0.54 J/m² behind: contact potential −0.51 eV and work of separation 2.78 J/m², with a bare work function of 4.06 eV for Ti₂N and N–Si nearest across (its joined cell's furthest atom, of Si, moved 1.56 Å; less sure, for a rearranged joined cell)"], "bonding": "shortest distance across 1.87 Å (N–Si, the film's atom first); contacts within 1.17 times their covalent radii and 0.7 Å of both atoms' shortest: N–Si 1.5 per nm² at 1.87 Å, Ti–Si 25.2 per nm² at 2.41–2.99 Å, Ti–Ti 4.4 per nm² at 2.79–2.87 Å", "structure": {"cell_A": [[-3.557, 4.729, 0.0], [-10.712, -4.729, 0.0], [0.0, 0.0, 40.96]], "symbols": "Si Si Ti Ti Si Si Si Si Ti Ti Si Si Si Si Ti Ti Si Si Si Si Ti Ti Si Si Si Si Ti Ti Si Si Si Si Ti Ti Si Si Si Si Ti Ti Si Si Si Si Ti Ti Si Si Si Si Ti Ti Si Si Si Si Ti Ti Si Si Si Si Ti Ti Si Si Si Si Ti Ti Si Si N Ti Ti Ti N Ti N Ti Ti Ti N Ti N Ti Ti Ti N Ti N Ti Ti Ti N Ti N Ti Ti Ti N Ti N Ti Ti Ti N Ti N Ti Ti Ti N Ti N Ti Ti Ti N Ti N Ti Ti Ti N Ti N Ti Ti Ti N Ti N Ti Ti Ti N Ti N Ti Ti Ti N Ti", "substrate_atoms": 72, "positions_from_the_learned_potential_A": [[-7.12, -0.76, 6.7], [-4.62, 2.03, 7.28], [-4.69, -0.42, 7.62], [-7.08, 1.54, 8.42], [-2.27, -0.97, 9.03], [-4.67, 0.94, 9.76], [-4.74, -1.56, 10.04], [-7.14, 0.41, 11.01], [-5.88, 2.58, 11.32], [-4.71, -0.22, 12.23], [-8.25, 1.99, 12.55], [-2.32, -0.83, 13.48], [-5.94, 1.4, 13.76], [-4.76, -1.41, 14.69], [-8.29, 0.79, 15.01], [-5.92, 2.73, 15.9], [-5.88, 0.18, 16.17], [-8.29, 2.12, 17.18], [-3.58, -0.39, 17.45], [-6.0, 1.52, 18.14], [-4.73, 3.66, 18.86], [-8.37, 0.95, 19.64], [-4.19, -1.35, 20.33], [-5.98, 1.79, 20.48], [-2.36, -0.76, 6.7], [-10.58, -2.7, 7.28], [-3.5, 4.31, 7.62], [-2.32, 1.54, 8.42], [-11.79, -0.97, 9.03], [-10.62, -3.79, 9.76], [-3.54, 3.17, 10.04], [-2.38, 0.41, 11.01], [-11.84, -2.15, 11.32], [-3.52, 4.51, 12.23], [-3.49, 1.99, 12.55], [-11.83, -0.83, 13.48], [-1.18, 1.4, 13.76], [-3.56, 3.32, 14.69], [-3.54, 0.79, 15.01], [-11.87, -2.01, 15.94], [-1.11, 0.17, 16.26], [-3.51, 2.13, 17.17], [-13.1, -0.39, 17.5], [-1.23, 1.52, 18.3], [-10.61, -1.02, 18.73], [-3.7, 0.95, 19.53], [-13.02, -1.59, 19.98], [-1.38, 0.68, 20.59], [-11.87, -0.76, 6.7], [-9.38, 2.03, 7.28], [-9.45, -0.42, 7.62], [-8.28, -3.19, 8.42], [-7.03, -0.97, 9.03], [-9.42, 0.94, 9.76], [-9.49, -1.56, 10.04], [-11.9, 0.41, 11.01], [-7.08, -2.15, 11.32], [-9.47, -0.22, 12.23], [-9.45, -2.74, 12.55], [-7.07, -0.83, 13.48], [-10.69, 1.4, 13.76], [-9.51, -1.41, 14.69], [-9.49, -3.94, 15.01], [-7.11, -2.02, 15.93], [-10.64, 0.18, 16.26], [-9.41, -2.64, 17.2], [-8.33, -0.38, 17.47], [-10.7, 1.54, 18.39], [-5.94, -0.94, 18.62], [-9.54, -3.65, 19.65], [-7.96, -1.53, 20.1], [-11.25, -0.14, 20.92], [-5.99, -1.14, 34.26], [-2.42, -0.11, 33.51], [-3.85, 2.66, 33.36], [-8.11, 2.65, 33.37], [-5.98, 2.64, 33.58], [-5.98, 0.54, 33.3], [-9.54, 1.6, 32.34], [-5.98, 2.67, 31.4], [-3.86, 0.55, 31.22], [-8.1, 0.54, 31.23], [-5.98, 0.54, 31.25], [-5.98, -1.55, 30.96], [-2.41, -0.45, 30.06], [-5.99, 0.64, 29.16], [-3.85, -1.45, 28.95], [-4.53, 3.26, 28.96], [-5.98, -1.46, 28.95], [-9.53, 1.17, 28.74], [-5.97, 2.25, 27.82], [-5.99, -1.39, 26.9], [-7.42, 1.24, 26.71], [-4.53, 1.24, 26.7], [-9.54, 1.24, 26.71], [-2.43, -0.85, 26.49], [-5.98, 0.21, 25.57], [-9.5, 1.3, 24.67], [-7.41, -0.82, 24.44], [-4.54, -0.81, 24.44], [-2.42, -0.77, 24.42], [-5.96, 1.85, 24.3], [-5.99, -1.87, 23.29], [-2.5, -0.75, 22.34], [-3.89, 1.94, 22.17], [-8.0, 1.85, 22.35], [-5.9, 1.83, 22.32], [-6.08, -0.37, 21.86], [-13.13, -1.14, 34.26], [-9.55, -0.11, 33.51], [-7.42, -2.07, 33.36], [-11.69, -2.08, 33.37], [-9.56, -2.09, 33.58], [-9.56, -4.18, 33.3], [-2.41, 1.6, 32.34], [-9.56, -2.06, 31.4], [-10.99, 0.55, 31.22], [-0.96, 0.54, 31.23], [-9.56, -4.19, 31.25], [-2.4, 3.18, 30.96], [-9.54, -0.45, 30.06], [-9.56, -4.09, 29.16], [-10.99, -1.45, 28.95], [-8.1, -1.47, 28.96], [-13.11, -1.46, 28.95], [-2.39, 1.17, 28.74], [-9.55, -2.47, 27.82], [-13.12, -1.39, 26.9], [-11.01, -3.49, 26.73], [-8.11, -3.49, 26.71], [-2.41, 1.25, 26.68], [-9.55, -0.86, 26.49], [-13.13, 0.23, 25.6], [-2.39, 1.33, 24.62], [-3.87, 3.91, 24.51], [-11.68, -0.68, 24.42], [-9.54, -0.76, 24.43], [-9.65, -2.83, 24.33], [-2.47, 3.0, 23.34], [-9.29, -0.76, 22.32], [-7.58, -2.9, 22.37], [-11.64, -2.35, 22.21], [-9.66, -2.8, 22.32], [-13.63, -0.04, 22.1]], "relaxed_positions_A": [[-7.12, -0.76, 6.7], [-4.62, 2.03, 7.28], [-4.69, -0.42, 7.62], [-7.08, 1.54, 8.42], [-2.27, -0.97, 9.03], [-4.67, 0.94, 9.76], [-4.74, -1.56, 10.04], [-7.14, 0.41, 11.01], [-5.88, 2.58, 11.32], [-4.71, -0.22, 12.23], [-8.25, 1.99, 12.55], [-2.32, -0.83, 13.48], [-5.94, 1.4, 13.76], [-4.76, -1.41, 14.69], [-8.29, 0.79, 15.01], [-5.94, 2.73, 15.93], [-5.9, 0.18, 16.17], [-8.32, 2.13, 17.19], [-3.58, -0.39, 17.5], [-6.01, 1.5, 18.16], [-4.76, 3.66, 18.83], [-8.37, 0.95, 19.7], [-4.08, -1.36, 20.33], [-5.94, 1.73, 20.52], [-2.36, -0.76, 6.7], [-10.58, -2.7, 7.28], [-3.5, 4.31, 7.62], [-2.32, 1.54, 8.42], [-11.79, -0.97, 9.03], [-10.62, -3.79, 9.76], [-3.54, 3.17, 10.04], [-2.38, 0.41, 11.01], [-11.84, -2.15, 11.32], [-3.52, 4.51, 12.23], [-3.49, 1.99, 12.55], [-11.83, -0.83, 13.48], [-1.18, 1.4, 13.76], [-3.56, 3.32, 14.69], [-3.54, 0.79, 15.01], [-11.88, -2.02, 15.95], [-1.13, 0.18, 16.27], [-3.52, 2.12, 17.19], [-13.09, -0.39, 17.49], [-1.21, 1.53, 18.38], [-10.63, -1.04, 18.73], [-3.65, 0.96, 19.61], [-13.0, -1.56, 20.02], [-1.26, 0.56, 20.66], [-11.87, -0.76, 6.7], [-9.38, 2.03, 7.28], [-9.45, -0.42, 7.62], [-8.28, -3.19, 8.42], [-7.03, -0.97, 9.03], [-9.42, 0.94, 9.76], [-9.49, -1.56, 10.04], [-11.9, 0.41, 11.01], [-7.08, -2.15, 11.32], [-9.47, -0.22, 12.23], [-9.45, -2.74, 12.55], [-7.07, -0.83, 13.48], [-10.69, 1.4, 13.76], [-9.51, -1.41, 14.69], [-9.49, -3.94, 15.01], [-7.13, -2.02, 15.95], [-10.65, 0.19, 16.26], [-9.43, -2.63, 17.2], [-8.33, -0.37, 17.49], [-10.72, 1.52, 18.42], [-5.95, -0.96, 18.71], [-9.53, -3.68, 19.63], [-8.01, -1.55, 20.14], [-11.2, -0.11, 20.93], [-6.02, -1.12, 34.35], [-2.44, -0.09, 33.59], [-3.87, 2.68, 33.45], [-8.13, 2.67, 33.46], [-6.0, 2.66, 33.67], [-6.0, 0.57, 33.39], [-9.57, 1.62, 32.42], [-6.0, 2.69, 31.49], [-3.89, 0.57, 31.31], [-8.12, 0.56, 31.32], [-6.0, 0.56, 31.33], [-6.0, -1.53, 31.04], [-2.44, -0.43, 30.15], [-6.01, 0.66, 29.25], [-3.88, -1.43, 29.04], [-4.55, 3.28, 29.04], [-6.0, -1.44, 29.04], [-9.55, 1.19, 28.83], [-5.99, 2.28, 27.91], [-6.02, -1.37, 26.99], [-7.44, 1.26, 26.79], [-4.55, 1.26, 26.79], [-9.56, 1.26, 26.79], [-2.45, -0.84, 26.57], [-6.0, 0.23, 25.65], [-9.54, 1.32, 24.74], [-7.44, -0.8, 24.52], [-4.56, -0.81, 24.51], [-2.45, -0.75, 24.52], [-5.98, 1.86, 24.37], [-6.0, -1.85, 23.36], [-2.52, -0.73, 22.44], [-3.91, 1.99, 22.24], [-8.01, 1.85, 22.4], [-5.92, 1.85, 22.38], [-6.07, -0.37, 21.92], [-13.15, -1.12, 34.35], [-9.58, -0.09, 33.59], [-7.45, -2.05, 33.45], [-11.71, -2.06, 33.46], [-9.58, -2.07, 33.67], [-9.58, -4.16, 33.39], [-2.43, 1.62, 32.42], [-9.58, -2.04, 31.49], [-11.02, 0.57, 31.31], [-0.99, 0.56, 31.32], [-9.58, -4.17, 31.33], [-2.42, 3.2, 31.04], [-9.57, -0.43, 30.15], [-9.59, -4.07, 29.25], [-11.01, -1.43, 29.04], [-8.13, -1.45, 29.04], [-13.14, -1.44, 29.04], [-2.42, 1.19, 28.83], [-9.57, -2.45, 27.91], [-13.15, -1.37, 26.99], [-11.03, -3.47, 26.82], [-8.14, -3.46, 26.8], [-2.43, 1.27, 26.76], [-9.57, -0.83, 26.58], [-13.16, 0.25, 25.68], [-2.42, 1.34, 24.7], [-3.9, 3.92, 24.58], [-11.72, -0.69, 24.5], [-9.57, -0.73, 24.53], [-9.67, -2.8, 24.42], [-2.49, 3.02, 23.41], [-9.32, -0.73, 22.42], [-7.59, -2.88, 22.42], [-11.64, -2.4, 22.27], [-9.65, -2.77, 22.42], [-13.53, -0.02, 22.17]], "largest_force_eV_per_A": 0.054}, "notes_on_the_results": {"warnings": ["The joined cell has rearranged, moving an atom of Si in TiSi₂ by 1.5 Å, and another search could end elsewhere."]}, "run_times": ["structure search with the learned potential PET-MAD and D3 (144 atoms): 362 s on 16 vCPUs (AMD EPYC).", "r²SCAN+rVV10 relaxation of a slab in our DFT code, 5 runs (72 to 144 atoms): 85 to 308 s each on 16 vCPUs (AMD EPYC).", "r²SCAN+rVV10 single point of a slab in our DFT code, 5 runs (72 to 144 atoms): 55 to 318 s each on 16 vCPUs (AMD EPYC, Intel Xeon)."]}